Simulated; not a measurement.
{"formula": "Fe3CoNi6", "space_group": "P2_1/m", "property": "magnetic ground state among collinear orders", "method": {"name": "r²SCAN", "program": "dft", "known_error": "On metals of V to Ni other than oxides and halides in our tests, it told rightly whether a magnet has a net moment or is an antiferromagnet in 82 of 96, made strong magnets' net moments 14% too large on average, and gave moments to 13 of 22 that have no magnetic order. Its competing phases and elements may have used any of our builds. Put on one zero, their energies agreed within 0.13 meV per atom in nine of ten, but about one magnetic run in fifty ended in another state."}, "notes": ["The moments are spins alone, and a site's is that within a sphere whose radius is about 0.4 of its atom's shortest bond.", "A label such as Fe1 counts that element's sites, in the structure's order.", "Moments that are too large can reverse the polarisation's sign, as they do in iron.", "r²SCAN puts the magnetic metals Cr, Fe and Co too low in energy beside many of their compounds, so one that has been made can seem unstable, most of all where that element is among its competing phases.", "In our tests r²SCAN made most magnetic metals' net moments too large, a few by over half. A weak moment can be several times too large, and even a large one may not be real."], "caution": "Some of these results are doubtful; see the notes after them.", "values": {"magnetic_order": "ferromagnetic", "kind_of_order_is_decided_in_this_method": true, "net_moment_μB_per_formula_unit": 14.95, "magnetisation_T": 1.59, "site_moments_μB": {"Fe1": 3.0, "Fe2": 3.1, "Fe3": 3.02, "Co": 1.97, "Ni1": 0.81, "Ni2": 0.8, "Ni3": 0.81, "Ni4": 0.81, "Ni5": 0.81, "Ni6": 0.78}, "spin_polarisation_at_fermi_level_percent": -57, "list_of_orders": [{"order": "parallel spins", "energy_meV_per_magnetic_atom": 0}, {"order": "spins opposed in none of the Co–Fe1 pairs at 2.44 Å, none of the Co–Co pairs at 2.46 Å, none of the Fe1–Fe2 pairs at 2.59 Å, all of the Fe3–Fe3 pairs at 3.45 Å and none of the Fe1–Fe2 pairs at 3.46 Å", "energy_meV_per_magnetic_atom": 66}, {"order": "spins opposed in none of the Co–Fe1 pairs at 2.44 Å, none of the Co–Co pairs at 2.46 Å, all of the Fe1–Fe2 pairs at 2.59 Å, none of the Fe3–Fe3 pairs at 3.45 Å and none of the Fe1–Fe2 pairs at 3.46 Å", "energy_meV_per_magnetic_atom": 67}, {"order": "Co opposed to Fe (spins opposed in all of the Co–Fe1 pairs at 2.44 Å, none of the Co–Co pairs at 2.46 Å, none of the Fe1–Fe2 pairs at 2.59 Å, none of the Fe3–Fe3 pairs at 3.45 Å and none of the Fe1–Fe2 pairs at 3.46 Å) (1.5 μB on Co)", "energy_meV_per_magnetic_atom": 87}]}, "structure": {"cell": {"a": 6.633, "b": 4.041, "c": 8.632, "beta": 109.07}, "sites": [["Fe", "2e", 0.0881, 0.25, 0.2348], ["Fe", "2e", 0.2971, 0.25, 0.0291], ["Fe", "2e", 0.694, 0.25, 0.6284], ["Co", "2e", 0.9021, 0.25, 0.4366], ["Ni", "2e", 0.1044, 0.25, 0.733], ["Ni", "2e", 0.2996, 0.25, 0.5365], ["Ni", "2e", 0.4983, 0.25, 0.3293], ["Ni", "2e", 0.4999, 0.25, 0.8318], ["Ni", "2e", 0.6947, 0.25, 0.1356], ["Ni", "2e", 0.8965, 0.25, 0.9325]], "relaxed_in": "r²SCAN", "starting_structure": "a calculated one from the Alexandria database"}, "ground_state": {"method": "r²SCAN", "program": "dft", "energy_above_hull_meV_per_atom": 72}, "notes_on_the_results": {"notes": ["By their coarse meshes of k-points, the list's energies can be several meV off.", "The polarisation is averaged over about 0.1 eV, and is negative since it favours the minority spin.", "This is the lowest state found from 43 collinear starts. The list's distances and energies, per Fe or Co or Ni atom, are from rougher runs with fewer k-points, on the structure relaxed from parallel spins. With the two compared states relaxed and with the full k-points, the best other state (spins opposed in none of the Co–Fe1 pairs at 2.44 Å, none of Co–Co at 2.46 Å, none of Fe1–Fe2 at 2.59 Å, none of Fe3–Fe3 at 3.45 Å and all of Fe1–Fe2 at 3.46 Å) lies 63 meV per Fe or Co or Ni atom higher. The list leaves out further states, from +69 up."]}}